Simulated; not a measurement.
{"formula": "Ca2NiWO6", "space_group": "P2_1/c", "property": "surface energy and band edges", "of": {"face": "(0 0 1)", "termination": "half a plane of Ca2O2, with 2 O at 1.52 Å beneath it as cut"}, "method": {"name": "r²SCAN+U (U = 2.4 eV on Ni and 3 eV on W) on a slab, with HSE06 for the band edges that are marked so", "program": "dft", "known_error": "Magnets with a gap are untested, and on ten faces of other crystals ionisation energies were on average 0.8 eV too low in r²SCAN and 0.4 eV off in HSE06, and up to 1.7 and 1.1 too low. No slab in those tests had a U."}, "notes": ["The slab was started in the crystal's magnetic order, and no other was tried at the face.", "The band edges are the crystal's own, and leave out the face's states in the gap.", "The moments are sizes, for each element's outermost atoms, however deep those lie. Each is within a sphere whose radius is about 0.4 of its atom's shortest bond, so a change in that bond at the face changes the value by that alone.", "The cut leaves half of one plane on each side, and a face that ends in a whole plane can have very different values.", "The cut breaks 26.7 Ca–O (2.36 to 2.72 Å) and 6.7 Ni–O (2.06 Å) bonds per nm², for the two new faces together.", "With a U, the d or f electrons at a face may have several states, and no other was sought.", "The slab is bare and stoichiometric. A learned potential (PET-OMat) chose its cut and starting positions, from which r²SCAN+U relaxed it, with its middle held. A reconstruction may have been missed.", "The values leave out spin–orbit coupling.", "The remaining notes are on the crystal's structure and ground state.", "In our tests on oxides of divalent Mn or Ni, the gap in r²SCAN with a U was mostly too narrow, by up to 1.8 eV.", "r²SCAN+U can choose the wrong magnetic order, or give one to a crystal that really has none."], "structure": {"cell": {"a": 5.388, "b": 5.553, "c": 9.351, "beta": 124.8}, "sites": [["Ca", "4e", 0.2348, 0.0535, 0.7476], ["Ni", "2a", 0, 0, 0], ["W", "2d", 0.5, 0, 0.5], ["O", "4e", 0.1682, 0.1942, 0.4559], ["O", "4e", 0.2599, 0.7156, 0.4505], ["O", "4e", 0.3497, 0.0279, 0.2591]], "relaxed_in": "r²SCAN+U (U = 2.4 eV on Ni and 3 eV on W)", "starting_structure": "a measured one from the Crystallography Open Database", "slab": {"atoms": 120, "thickness_A": 23.0, "surface_cell": {"a": 5.55, "b": 10.78, "gamma": 90.0}}}, "values": {"surface_energy_J_per_m2": 1.42, "ionisation_energy_eV": 4.43, "electron_affinity_eV": 1.03, "ionisation_energy_hse06_eV": 5.01, "electron_affinity_hse06_eV": 0.74, "gap_at_face_eV": 2.87, "empty_surface_states_below_conduction_bottom_eV": 0.52, "tensile_surface_stress_averaged_over_directions_N_per_m": 0.9, "outer_atoms_move_out_from_slab_middle_A": {"O": 0.02, "Ca": -0.33}, "moment_within_spheres_of_topmost_atoms_μB": {"Ni": 1.64}, "their_moment_within_spheres_in_the_crystal_μB": {"Ni": 1.71}}, "ground_state": {"method": "r²SCAN+U", "program": "dft", "energy_above_hull_meV_per_atom": 0, "magnetic_order": "antiferromagnetic"}, "notes_on_the_results": {"notes": ["Another cut of this face gives 1.38 J/m², as the mean of its two sides."]}, "run_times": {"this_property": ["The learned potential PET-OMat, first guess at the structure, which DFT may not use (40 atoms): 10 s on 4 vCPUs (AMD EPYC).", "The learned potential PET-OMat, screening and relaxations of candidate slabs, 4 runs: from 2.1 min (at most 96 atoms, 1 face) to 9.5 min (at most 200 atoms, 9 faces) on 16 vCPUs (AMD EPYC), summing to 19 min.", "r²SCAN+U relaxation in a fixed cell, 8 runs (spin-polarised, cell with vacuum): from 2.1 min (80 atoms, 4 k-points, 9 steps) to 6.4 min (120 atoms, 6 k-points, 7 steps) on 16 vCPUs (AMD EPYC), summing to 29 min.", "r²SCAN+U single point, 16 runs (spin-polarised): from 28 s (40 atoms, 45 k-points) to 4.9 min (120 atoms, 9 k-points, cell with vacuum) on 16 vCPUs (AMD EPYC), summing to 37 min.", "r²SCAN+U single point with band energies, 6 runs (spin-polarised): from 14 s (40 atoms, 12 k-points, bands at 1 k-point) to 11 min (120 atoms, 8 k-points, bands at 18 k-points, cell with vacuum) on 16 vCPUs (AMD EPYC), summing to 41 min.", "HSE06 single point with band energies (40 atoms, 12 k-points, bands at 1 k-point, spin-polarised): 1.9 min on 16 vCPUs (AMD EPYC).", "HSE06 single point, 4 runs (80 atoms, spin-polarised, cell with vacuum): from 48 min (3 k-points) to 1.8 h (4 k-points) on 32 vCPUs (AMD EPYC), summing to 5.5 h.", "Together these used 211 vCPU-hours.", "These runs were for 4 cuts of its faces together."]}}